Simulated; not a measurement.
{"material": "amorphous Ni₅₇Zr₃₅Si₈", "family": "amorphous metals", "design": {"base": "Ni", "second": "Zr", "second_percent": 35, "third": "Si", "third_percent": 8, "fourth": null, "fourth_percent": 0}, "nominal_atomic_percent": {"Ni": 57.0, "Si": 8.0, "Zr": 35.0}, "method": "One cell of this glass, which learned potentials quenched from the melt and DFT then relaxed. One cell's values scatter about the glass's. So fast a quench leaves more disorder than a real glass has, and the composition may really crystallise or unmix. VASP then calculated the cells in r²SCAN at one k-point, without spin. A cell counts as relaxed if no force is over 0.15 eV/Å. A learned potential proposes how the ions follow a strain, and directions in which it slides are pinned. That can leave one cell's modulus a fifth too high. The moduli are Voigt's averages, an upper bound. Neighbours are counted within the mean of their solid-angle shells, and their means are over the atoms. The mean bond length is over all those pairs. The check against measurements used each kind of bond's median instead, and not this mean. The formation energy is from the elements' crystals and molecules, whose runs had their own cutoff and k-meshes, with no correction.", "check_against_measurements": {"summary": "Against measurements on amorphous metals, this method's mean error, and its root-mean-square error in a change, were: density 3% high and 9% (31 cases); Young's modulus 9% low and 17% (58 cases, and 2 with no value). Over amorphous materials of all sorts, they were 1% high and 2% for 50 bond lengths, and 1% high and 13% for 53 coordination numbers. No formation energy or thermal conductivity was compared. Magnetisations were compared almost only for alloys rich in Fe, Co and Ni. The spins start parallel, so a dilute alloy can keep a moment here and really be no ferromagnet, as Co₄₅Y₅₅ did, with 0.12 T.", "properties": {"density": {"bar": "missed, with an error in a change of 9%, against a bar of 5.5% and 80% for predicting no change", "least_change_taken_as_resolved": "10%"}, "Young's modulus": {"bar": "missed, with an error in a change of 17% (20% among films), against a bar of 11% and 81% for predicting no change", "least_change_taken_as_resolved": "22%"}}}, "atoms_in_the_cell": {"Ni": 57, "Si": 8, "Zr": 35}, "density_g_per_cm3": 7.661, "youngs_modulus_gpa": null, "mean_coordination": 11.9, "mean_bond_length_angstrom": 2.771, "formation_energy_ev_per_atom": -0.414, "bulk_modulus_gpa": null, "shear_modulus_gpa": null, "failures": [], "structure_from_the_learned_potential": {"cubic_cell_side_angstrom": 11.398, "positions_angstrom": {"Ni": [[4.031, 9.85, 10.29], [9.061, 4.135, 9.194], [5.234, 7.04, 6.911], [8.412, 7.576, 3.276], [8.031, 8.197, 5.644], [3.939, 2.996, 9.106], [9.884, 1.202, 2.218], [0.094, 10.872, 2.988], [1.426, 11.16, 10.875], [4.037, 3.553, 0.279], [7.566, 10.464, 5.055], [1.835, 8.774, 10.411], [11.348, 4.259, 9.548], [3.541, 9.904, 3.709], [6.946, 9.544, 11.349], [3.354, 5.175, 9.907], [8.298, 1.476, 8.84], [5.351, 1.95, 4.895], [3.791, 7.671, 2.828], [8.072, 0.738, 0.496], [5.677, 11.049, 3.617], [5.936, 4.08, 6.353], [11.257, 10.193, 6.872], [7.102, 6.131, 4.854], [10.58, 3.575, 2.102], [0.086, 7.269, 0.284], [3.448, 0.929, 4.022], [0.957, 3.519, 6.161], [4.472, 9.341, 7.936], [4.691, 5.639, 4.902], [5.845, 0.248, 0.148], [1.061, 6.304, 9.798], [9.503, 6.292, 5.12], [1.361, 4.303, 3.105], [3.497, 3.386, 4.132], [8.193, 8.499, 8.996], [9.83, 6.493, 9.499], [10.371, 8.83, 2.088], [0.799, 1.032, 6.751], [1.849, 6.516, 2.166], [0.722, 1.719, 1.102], [7.585, 1.134, 3.408], [10.935, 0.284, 8.945], [5.751, 1.974, 7.84], [8.608, 5.105, 2.941], [8.886, 10.645, 10.107], [2.393, 0.189, 2.067], [5.692, 4.948, 8.762], [3.972, 0.56, 8.493], [9.952, 7.951, 7.129], [2.017, 4.633, 8.028], [7.482, 5.846, 10.316], [3.259, 8.632, 5.898], [6.582, 4.276, 1.277], [1.582, 8.166, 4.1], [9.256, 2.781, 4.095], [8.554, 4.184, 6.026]], "Si": [[0.975, 8.197, 6.502], [7.411, 3.509, 7.94], [4.063, 5.019, 7.18], [5.351, 5.347, 11.045], [8.258, 2.742, 1.767], [6.598, 8.924, 7.224], [10.722, 4.35, 4.758], [2.739, 2.559, 2.01]], "Zr": [[1.292, 4.425, 0.386], [6.65, 3.918, 3.911], [2.047, 10.466, 8.342], [10.888, 6.335, 2.734], [9.341, 4.966, 0.317], [8.928, 8.03, 0.131], [7.817, 6.26, 7.528], [3.277, 7.108, 0.14], [1.434, 2.233, 9.129], [1.666, 10.655, 5.063], [11.019, 8.786, 9.284], [8.914, 10.517, 7.438], [4.857, 10.991, 6.054], [2.84, 7.264, 8.25], [5.8, 7.791, 9.765], [11.139, 5.716, 7.305], [10.597, 10.819, 0.486], [3.544, 1.084, 11.078], [4.019, 5.064, 2.381], [1.571, 9.153, 1.684], [10.211, 2.528, 7.231], [4.753, 9.758, 1.447], [5.641, 8.283, 4.468], [7.94, 10.105, 2.406], [3.283, 2.35, 6.526], [6.598, 2.794, 10.513], [6.323, 11.039, 9.132], [0.799, 2.025, 3.889], [6.515, 6.896, 1.683], [10.359, 8.791, 4.663], [9.901, 0.364, 4.744], [5.403, 1.783, 2.113], [7.492, 1.576, 6.01], [2.151, 5.859, 5.093], [10.052, 2.15, 10.8]]}}, "structure_relaxed_by_dft": {"cubic_cell_side_angstrom": 11.36, "positions_angstrom": {"Ni": [[4.161, 9.728, 10.301], [9.129, 4.042, 8.99], [5.23, 6.983, 6.813], [8.469, 7.534, 3.172], [8.081, 8.288, 5.492], [3.871, 2.801, 9.316], [9.863, 1.165, 2.379], [0.102, 10.737, 3.094], [1.308, 11.057, 10.732], [4.039, 3.343, 0.393], [7.44, 10.577, 5.238], [1.999, 8.676, 10.19], [0.005, 4.211, 9.504], [3.56, 9.955, 3.65], [6.938, 9.397, 11.277], [3.074, 4.883, 10.136], [8.235, 1.585, 8.744], [5.374, 2.02, 4.963], [3.739, 7.627, 2.867], [8.015, 0.77, 0.767], [5.681, 11.049, 3.618], [5.955, 4.336, 6.295], [11.23, 10.161, 6.876], [7.152, 6.181, 4.758], [10.522, 3.544, 2.061], [0.07, 7.229, 0.22], [3.45, 1.042, 4.053], [1.307, 3.786, 5.88], [4.484, 9.21, 7.87], [4.728, 5.858, 4.624], [5.906, 0.136, 0.151], [1.044, 6.269, 9.752], [9.508, 6.282, 5.081], [1.372, 4.316, 3.159], [3.46, 3.546, 4.372], [8.19, 8.576, 8.988], [9.683, 6.521, 9.426], [10.483, 8.767, 2.101], [0.83, 1.041, 6.813], [1.772, 6.545, 2.053], [0.664, 1.658, 1.093], [7.565, 1.201, 3.54], [10.898, 0.299, 8.942], [5.667, 2.068, 7.786], [8.507, 5.094, 2.712], [8.774, 10.738, 10.15], [2.314, 0.205, 2.177], [5.122, 5.029, 8.573], [4.087, 0.486, 8.628], [9.9, 7.962, 7.142], [2.129, 4.499, 8.029], [7.268, 5.376, 10.0], [3.29, 8.561, 5.72], [6.551, 4.137, 1.191], [1.499, 8.442, 3.819], [9.256, 2.871, 4.17], [8.592, 4.24, 6.173]], "Si": [[1.062, 8.241, 6.621], [7.148, 3.758, 8.123], [3.822, 4.949, 6.532], [5.228, 5.189, 10.955], [8.294, 2.766, 1.889], [6.635, 8.917, 7.131], [10.767, 4.42, 4.788], [2.717, 2.511, 2.142]], "Zr": [[1.197, 4.347, 0.492], [6.623, 3.962, 3.909], [2.123, 10.422, 8.299], [10.771, 6.247, 2.598], [9.245, 4.91, 0.139], [8.933, 7.995, 0.178], [7.797, 6.349, 7.429], [3.283, 7.027, 0.097], [1.439, 2.161, 9.291], [1.722, 10.674, 5.133], [11.015, 8.789, 9.291], [8.925, 10.566, 7.486], [4.892, 10.974, 6.043], [2.937, 7.015, 8.179], [5.841, 7.66, 9.696], [11.157, 5.749, 7.342], [10.528, 10.802, 0.565], [3.477, 0.835, 11.227], [3.933, 5.005, 2.346], [1.684, 9.206, 1.419], [10.407, 2.628, 7.11], [4.885, 9.585, 1.487], [5.681, 8.314, 4.411], [8.003, 10.075, 2.562], [3.249, 2.184, 6.632], [6.385, 2.549, 10.465], [6.356, 10.927, 9.055], [0.723, 2.043, 3.917], [6.472, 6.741, 1.684], [10.436, 8.69, 4.695], [9.869, 0.357, 4.847], [5.402, 1.745, 2.169], [7.525, 1.789, 6.129], [1.98, 6.173, 4.847], [9.958, 2.077, 10.732]]}}, "notes_on_the_results": {"why_null": "Values of youngs_modulus_gpa, bulk_modulus_gpa and shear_modulus_gpa that aren't known to be sound are left out."}, "run_times": ["melt and quench on the learned potential PET-MAD-S 1.6, 6 runs (100 atoms): 6,919 to 8,693 s each on 4 vCPUs (AMD EPYC).", "r²SCAN relaxation in VASP, 6 runs (100 atoms): 847 to 3,430 s each on 16 vCPUs (AMD EPYC, Intel Xeon).", "r²SCAN elastic constants in VASP, 6 runs (100 atoms): 1,113 to 2,679 s each on 16 vCPUs (AMD EPYC, Intel Xeon)."]}